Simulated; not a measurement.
{"formula": "VN", "space_group": "Fm-3m", "property": "the elastic constants, and the bulk, shear and Young's moduli", "method": {"name": "small strains, starting from the crystal as relaxed in optB86b-vdW", "program": "VASP 6.6.1", "run_in": "optB86b-vdW", "as_run": ["VASP strained the relaxed crystal, in optB86b-vdW."], "in_general": "The cell is strained slightly along each independent direction, its atoms are relaxed, and the elastic constants are read from the stresses, in the ground state's own method and magnetic order. The moduli are Hill's means for a dense polycrystal at 0 K. They say how a perfect crystal gives at first, and nothing of when it yields or breaks. Our DFT code, VASP or ABINIT gives the forces and stresses, and our own scripts fit the constants to them. Outside our DFT code they also relax the atoms, and they correct VASP's stress for its cutoff."}, "notes": ["VASP strained the relaxed crystal, in optB86b-vdW."], "structure": {"cell": {"a": 4.097}, "sites": [["V", "4a", 0, 0, 0], ["N", "4b", 0.5, 0.5, 0.5]], "relaxed_in": "optB86b-vdW", "starting_structure": "a measured one from the Crystallography Open Database"}, "values": {"bulk_modulus_in_GPa": 331, "shear_modulus_in_GPa": 164, "Young's_modulus_in_GPa": 421}, "notes_on_the_results": {"notes": ["Elastic constants in GPa (atoms relaxed under strains of about 2%): C₁₁ = 652, C₁₂ = 171, C₄₄ = 126.", "A polycrystal, by Hill's mean: bulk modulus 331 GPa, shear modulus 164 GPa, Young's modulus 421 GPa, Poisson's ratio 0.29."]}, "run_times": {"this_calculation": ["The learned potential PET-OMat, finite-difference Hessian to precondition DFT's relaxation, 2 runs (2 atoms): 1 s each on 4 vCPUs (AMD EPYC).", "VASP, optB86b-vdW relaxation in a fixed cell for the elastic constants, 2 runs (2 atoms, 28×28×28 k-mesh, 1 step): 97 s to 1.8 min each on 16 vCPUs (Intel Xeon).", "Together these used 54 vCPU-minutes."]}}